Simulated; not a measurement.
{"formula": "Ca2PdGa6", "space_group": "P-3m1", "property": "plasma frequency and Fermi velocity", "method": {"name": "r²SCAN", "program": "The DFT code and BoltzTraP2 26.3.1", "known_error": "In our tests on 28 metals, its plasma frequencies missed the measured ones by 13% in the median and were mostly too high, most of all in the magnets Fe and FeSn, at 1.7 and 2.6 times the measured."}, "notes": ["BoltzTraP2 interpolated the bands from 1032 irreducible k-points. The sums over the Fermi surface are at 300 K, without spin–orbit coupling. The plasma frequency is Drude's, unscreened. All electrons are taken to have one mean free path λ, which isn't calculated. Correlations that make electrons heavier are left out."], "values": {"plasma_frequency_eV": 5.21, "rms_fermi_velocity_1e5_m_per_s": 6.95, "resistivity_times_mean_free_path_1e-16_ohm_m2": 13.3, "lowest_plasma_frequency_eV": 5.05, "highest_plasma_frequency_eV": 5.28, "resistivity_times_mean_free_path_along_best_axis_1e-16_ohm_m2": 12.9, "resistivity_times_mean_free_path_along_worst_axis_1e-16_ohm_m2": 14.0}, "structure": {"cell": {"a": 5.748, "c": 5.977}, "sites": [["Ca", "2d", "1/3", "2/3", 0.1317], ["Pd", "1a", 0, 0, 0], ["Ga", "6i", 0.1727, 0.8273, 0.6696]], "relaxed_in": "r²SCAN", "starting_structure": "a calculated one from the Alexandria database"}, "ground_state": {"method": "r²SCAN", "program": "dft", "energy_above_hull_meV_per_atom": 66, "magnetic_order": "none"}, "notes_on_the_results": {"notes": ["The plasma frequency is 5.28 eV in the ab plane and 5.05 along c, with a root mean square of 5.21. On their own k-mesh, these sums have 0.41 states per eV and atom at the Fermi level.", "The resistivity times λ is 12.9 × 10⁻¹⁶ Ω m² in the ab plane and 14.0 along c, with a harmonic mean of 13.3."]}, "run_times": {"this_property": ["r²SCAN single point with band energies (9 atoms, 336 k-points, bands at 62 k-points): 20 s on 4 vCPUs (AMD EPYC).", "r²SCAN single point with band energies, 6 runs (9 atoms, 336 k-points): from 12 s (bands at 165 k-points) to 21 s (bands at 1,032 k-points) on 16 vCPUs (AMD EPYC), summing to 98 s.", "BoltzTraP2, band interpolation and Boltzmann transport, 4 runs (9 atoms, 5 bands): from 7 s (62 irreducible k-points) to 12 s (1,032 irreducible k-points) on 4 vCPUs (AMD EPYC), summing to 36 s.", "Together these used 30 vCPU-minutes."]}}